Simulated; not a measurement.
{"material": "amorphous SiO₂/largely crystalline HfO₂ with an oxide layer of 75% La and 25% Tc", "family": "dipole layers between amorphous silica and largely crystalline hafnia", "design": {"dopant": "La", "codopant": "Tc", "share": 25}, "added_cations_1e14_per_cm2": {"La": 5.44, "Tc": 1.81}, "method": "Learned potentials made this structure. NEP89 quenched the two films, and PET-MAD relaxed them, and then, with every mass set to 25 u, melted the middle of the stack at 5000 K, held it at 3200 K for 4.5 ps, cooled it to 1400 K in 9 ps and then to 100 K, and relaxed it. r²SCAN at 500 eV (PAW, Γ point, dipole correction) then relaxed it for up to 12 steps, towards 0.12 eV/Å. Atoms tagged 0 stayed where the potentials put them, and those tagged 2 moved as one body. The undoped stacks' and crystalline oxides' values were calculated beforehand in the DFT code, with the same PAW files. A threshold shift is the vacuum step of a blank, which is the same stack with a layer of HfO₂, less this stack's. In trials with Tc alone, no chain of bonds joined the silica to the hafnia in 8 of 11 cells. The shift of such a cell is that of two separate faces with the oxide between them, and not of a bonded gate stack.", "check_against_measurements": "This method missed its check: for six elements, differences between mean shifts were 0.32 V off, where 0.25 was allowed and predicting no change gives 0.44. That supports a large change's direction, and not its size. The other quantities are unchecked. No measured shift was compared for Tc.", "limits": "There is no silicon channel, gate metal or fixed charge, and the layer was put at the interface by hand. The potentials have no explicit long-range electrostatics. PET-MAD's energies favour large dipoles more than r²SCAN's do, so it probably exaggerates differences between layers. The slab's free faces can set its gap. The melt's height is fixed by an assumed volume for each oxide, which the added thickness mostly repeats.", "note": "This is one small glass. Its step scatters from glass to glass by 0.6 to 1.2 V, depending on the layer, so only the mean of many is a prediction. A state's shares are as the DFT code divides it among the atoms, and another division would give other shares.", "zero_of_the_shifts": "The blank only adds HfO₂ to HfO₂, which should shift nothing, yet its vacuum step lies 0.26 ± 0.05 V from that of the stack with no layer, for an unknown cause. So the zero of these shifts is unsure by about that much, and those from the blank were mostly more negative than the measured ones.", "threshold_shift_of_all_cells_V": {"mean": -0.511, "standard_error": 0.071, "cells": 113, "mean_from_the_stack_with_no_layer": -0.247}, "r2SCAN": {"vacuum_step_hafnia_less_silica_eV": -0.577, "slab_gap_eV": 1.625, "highest_filled_state_shares": {"Si": 0.01, "O": 0.95, "Hf": 0.03, "Tc": 0.0, "La": 0.01}, "lowest_empty_state_shares": {"Si": 0.0, "O": 0.47, "Hf": 0.01, "Tc": 0.48, "La": 0.03}, "threshold_shift_V": -0.95, "largest_force_left_eV_per_angstrom": 0.083, "dopants": {"La": {"effective_coordination_number": 5.28, "oxygen_bond_angstrom": 2.405, "share_of_its_oxygens_on_Si": 0.61, "share_of_its_oxygens_on_Hf": 0.43}, "Tc": {"effective_coordination_number": 4.01, "oxygen_bond_angstrom": 1.739, "share_of_its_oxygens_on_Si": 0.0, "share_of_its_oxygens_on_Hf": 0.38}}, "Si_O_Si_bridges": 39, "oxygens_on_one_Si": 18, "O_O_bonds": 0}, "structure_from_the_learned_potentials": {"cell_angstrom": [10.5, 10.5, 30.0], "elements": "Si Si O O Si O Si O Si Si O O O O O O Si O O Si O O Si O O O O O Si O O O O Si O O Si Si O O Si O Si Si O O Si Si O O O O O O Si O O O O O O O Si O O Si O Si Si O O Si O O O Hf Hf O Hf Hf O Hf Hf O O O O O O Hf O O O O O O O O O Hf Hf O O O Hf Hf O O O Hf O O O O Hf O Hf O O Hf Hf O Hf Hf Hf Hf O O O O O Hf O Hf O O O O O Hf O O O Hf O O Tc O O O La O Tc O La La O O La La O O La O O O O O", "tags": "101011110001111000100001101100000001100111100011101010011100011000010001112212221112122122111221222121121112122221211122121121211122221121211122111111111111111111111111", "positions_angstrom": [[3.23, 9.704, 16.865], [3.743, 7.962, 6.096], [9.798, 7.153, 13.107], [6.683, 7.696, 7.991], [8.908, 6.797, 11.802], [1.304, 7.901, 9.386], [5.304, 1.619, 12.212], [2.697, 5.608, 9.119], [7.82, 4.75, 7.149], [2.595, 2.684, 7.425], [5.491, 1.182, 6.262], [4.73, 1.12, 10.723], [1.703, 4.601, 18.028], [5.628, 1.815, 16.337], [7.762, 8.078, 11.855], [7.615, 5.301, 8.667], [2.109, 6.927, 8.405], [10.08, 1.79, 8.262], [6.169, 6.874, 10.35], [6.416, 6.373, 8.875], [4.412, 10.348, 8.224], [3.906, 3.559, 7.744], [4.159, 0.345, 6.688], [1.348, 9.582, 12.38], [6.942, 1.608, 12.165], [9.396, 4.462, 6.986], [4.592, 5.872, 12.623], [6.25, 9.589, 10.045], [6.806, 7.455, 6.379], [1.114, 6.364, 7.273], [6.284, 1.548, 8.759], [2.072, 2.208, 8.862], [2.573, 7.153, 5.244], [4.028, 4.717, 8.865], [5.128, 5.672, 8.212], [0.566, 1.133, 10.81], [10.2, 8.155, 9.511], [6.64, 1.864, 7.193], [7.368, 5.939, 6.124], [5.165, 8.437, 12.132], [4.764, 7.351, 13.31], [10.352, 3.497, 10.123], [0.059, 10.323, 11.686], [9.496, 8.738, 6.451], [3.752, 9.564, 5.796], [1.523, 3.654, 6.752], [4.063, 4.462, 11.963], [0.556, 2.175, 9.552], [4.881, 3.165, 12.538], [0.493, 5.216, 5.056], [8.215, 5.36, 11.89], [6.892, 3.44, 6.916], [2.504, 4.372, 12.245], [9.544, 8.254, 8.012], [1.056, 6.641, 5.681], [9.558, 6.897, 10.307], [9.947, 9.434, 10.435], [9.385, 0.025, 12.812], [3.296, 7.754, 7.66], [2.926, 1.389, 6.535], [8.011, 1.134, 6.796], [2.696, 0.033, 18.155], [6.348, 8.326, 11.061], [10.473, 7.84, 5.499], [5.292, 7.533, 5.763], [9.605, 1.288, 6.768], [10.063, 10.273, 6.386], [5.382, 0.355, 9.464], [0.107, 3.94, 6.048], [7.954, 8.522, 5.909], [10.096, 2.412, 5.659], [1.879, 4.61, 16.416], [0.635, 5.19, 15.464], [0.141, 10.146, 18.703], [1.929, 4.034, 23.127], [8.649, 0.533, 24.509], [7.103, 0.453, 20.665], [4.647, 7.539, 22.934], [3.402, 0.535, 24.518], [6.063, 2.284, 23.408], [4.945, 3.203, 18.667], [9.674, 7.85, 20.718], [2.8, 10.354, 13.57], [9.9, 4.037, 22.923], [5.954, 2.16, 21.3], [9.899, 0.536, 22.927], [4.698, 2.288, 24.885], [0.229, 7.643, 18.984], [4.648, 0.539, 22.931], [0.816, 5.785, 23.409], [9.649, 1.825, 14.999], [8.339, 6.278, 21.16], [6.239, 9.129, 21.193], [9.897, 7.536, 22.924], [1.928, 7.537, 23.129], [10.035, 8.299, 15.941], [9.946, 2.288, 24.883], [7.506, 9.286, 24.933], [7.506, 5.781, 24.938], [9.261, 8.828, 17.681], [6.063, 9.285, 23.411], [7.443, 0.276, 14.696], [9.949, 4.55, 19.756], [2.256, 2.285, 24.944], [5.178, 3.903, 20.652], [10.341, 0.851, 20.488], [0.912, 2.361, 21.356], [2.257, 9.286, 24.943], [0.853, 9.299, 21.116], [3.401, 7.535, 24.52], [7.178, 0.535, 23.117], [4.648, 4.043, 22.933], [1.928, 0.535, 23.13], [5.606, 6.903, 18.724], [0.815, 2.285, 23.412], [8.762, 0.199, 17.102], [6.755, 10.476, 16.861], [1.223, 5.913, 21.318], [9.947, 9.281, 24.883], [8.652, 7.532, 24.51], [8.588, 4.164, 20.98], [7.505, 2.283, 24.932], [3.206, 6.468, 21.355], [1.793, 8.888, 19.167], [0.814, 9.284, 23.412], [6.609, 7.284, 20.289], [7.178, 4.035, 23.118], [3.059, 5.66, 15.984], [8.634, 1.973, 20.69], [1.835, 1.473, 13.551], [7.175, 7.533, 23.125], [3.401, 4.035, 24.52], [9.947, 5.782, 24.88], [8.651, 4.032, 24.508], [6.946, 4.382, 19.947], [3.221, 7.863, 20.115], [4.698, 5.786, 24.895], [5.92, 4.626, 16.435], [2.255, 5.786, 24.94], [1.284, 3.926, 19.836], [7.683, 2.945, 17.685], [5.393, 5.878, 21.35], [4.7, 9.288, 24.889], [6.061, 5.783, 23.416], [0.63, 2.159, 18.977], [4.601, 0.606, 13.246], [6.066, 3.18, 17.314], [2.37, 10.191, 15.564], [4.522, 4.324, 10.356], [1.927, 3.06, 15.913], [4.922, 7.028, 16.625], [3.269, 4.612, 20.42], [8.302, 1.72, 13.875], [9.265, 2.67, 12.65], [8.179, 3.486, 10.753], [0.929, 3.435, 13.544], [2.647, 8.208, 17.258], [3.419, 8.03, 13.957], [1.299, 7.253, 14.857], [0.683, 1.311, 16.913], [6.568, 0.373, 18.799], [7.284, 2.912, 14.465], [8.196, 8.542, 14.31], [4.813, 9.6, 16.603], [8.214, 7.932, 19.226], [8.838, 9.822, 20.784], [5.967, 7.337, 14.402], [7.364, 8.578, 16.676]]}, "structure_after_r2SCAN": {"cell_angstrom": [10.5, 10.5, 30.0], "elements": "Si Si O O Si O Si O Si Si O O O O O O Si O O Si O O Si O O O O O Si O O O O Si O O Si Si O O Si O Si Si O O Si Si O O O O O O Si O O O O O O O Si O O Si O Si Si O O Si O O O Hf Hf O Hf Hf O Hf Hf O O O O O O Hf O O O O O O O O O Hf Hf O O O Hf Hf O O O Hf O O O O Hf O Hf O O Hf Hf O Hf Hf Hf Hf O O O O O Hf O Hf O O O O O Hf O O O Hf O O Tc O O O La O Tc O La La O O La La O O La O O O O O", "tags": "101011110001111000100001101100000001100111100011101010011100011000010001112212221112122122111221222121121112122221211122121121211122221121211122111111111111111111111111", "positions_angstrom": [[3.168, 9.702, 16.701], [3.743, 7.962, 6.096], [9.75, 7.1, 13.01], [6.683, 7.696, 7.991], [8.852, 6.751, 11.717], [1.305, 7.902, 9.386], [5.254, 1.638, 12.174], [2.701, 5.608, 9.118], [7.82, 4.75, 7.149], [2.595, 2.684, 7.425], [5.491, 1.182, 6.262], [4.671, 1.124, 10.692], [1.568, 4.581, 17.766], [5.482, 1.805, 16.079], [7.742, 8.065, 11.762], [7.615, 5.301, 8.667], [2.109, 6.927, 8.405], [10.08, 1.79, 8.262], [6.118, 6.881, 10.326], [6.416, 6.373, 8.875], [4.412, 10.348, 8.224], [3.906, 3.559, 7.744], [4.159, 0.345, 6.688], [1.307, 9.496, 12.326], [6.886, 1.661, 12.066], [9.396, 4.462, 6.986], [4.591, 5.886, 12.538], [6.274, 9.622, 10.006], [6.806, 7.455, 6.379], [1.114, 6.364, 7.273], [6.284, 1.548, 8.759], [2.072, 2.208, 8.862], [2.573, 7.153, 5.244], [4.028, 4.717, 8.865], [5.128, 5.672, 8.212], [0.572, 1.086, 10.772], [10.199, 8.142, 9.5], [6.64, 1.864, 7.193], [7.368, 5.939, 6.124], [5.1, 8.476, 12.016], [4.745, 7.372, 13.191], [10.371, 3.477, 10.132], [0.04, 10.289, 11.656], [9.496, 8.738, 6.451], [3.752, 9.564, 5.796], [1.523, 3.654, 6.752], [4.041, 4.475, 11.919], [0.566, 2.158, 9.55], [4.79, 3.16, 12.539], [0.493, 5.216, 5.056], [8.131, 5.33, 11.763], [6.892, 3.44, 6.916], [2.468, 4.452, 12.125], [9.544, 8.254, 8.012], [1.056, 6.641, 5.681], [9.548, 6.866, 10.248], [9.908, 9.423, 10.403], [9.362, 0.019, 12.766], [3.296, 7.754, 7.66], [2.926, 1.389, 6.535], [8.011, 1.134, 6.796], [2.649, 0.04, 17.987], [6.323, 8.342, 10.998], [10.473, 7.84, 5.499], [5.292, 7.533, 5.763], [9.605, 1.288, 6.768], [10.063, 10.273, 6.386], [5.367, 0.366, 9.458], [0.107, 3.94, 6.048], [7.954, 8.522, 5.909], [10.096, 2.412, 5.659], [1.813, 4.588, 16.169], [0.578, 5.13, 15.184], [0.071, 10.163, 18.458], [1.8, 4.045, 22.859], [8.519, 0.544, 24.241], [6.989, 0.472, 20.434], [4.518, 7.55, 22.666], [3.272, 0.546, 24.25], [5.933, 2.296, 23.14], [4.789, 3.216, 18.387], [9.564, 7.832, 20.474], [2.805, 10.323, 13.444], [9.77, 4.048, 22.655], [5.827, 2.175, 21.036], [9.769, 0.547, 22.659], [4.568, 2.3, 24.617], [0.136, 7.666, 18.751], [4.518, 0.55, 22.663], [0.686, 5.796, 23.141], [9.591, 1.874, 14.876], [8.213, 6.272, 20.93], [6.126, 9.152, 20.942], [9.767, 7.548, 22.656], [1.799, 7.548, 22.86], [9.981, 8.332, 15.763], [9.817, 2.299, 24.615], [7.377, 9.297, 24.664], [7.376, 5.792, 24.67], [9.168, 8.852, 17.486], [5.933, 9.296, 23.143], [7.344, 0.363, 14.527], [9.812, 4.57, 19.499], [2.126, 2.297, 24.676], [5.048, 3.914, 20.377], [10.222, 0.879, 20.223], [0.801, 2.381, 21.094], [2.127, 9.297, 24.675], [0.734, 9.303, 20.882], [3.271, 7.547, 24.252], [7.048, 0.546, 22.849], [4.518, 4.054, 22.665], [1.798, 0.547, 22.862], [5.494, 6.893, 18.513], [0.686, 2.296, 23.144], [8.666, 0.233, 16.892], [6.656, 10.515, 16.659], [1.091, 5.93, 21.048], [9.818, 9.293, 24.615], [8.522, 7.543, 24.242], [8.458, 4.169, 20.726], [7.375, 2.294, 24.664], [3.094, 6.469, 21.123], [1.699, 8.906, 18.966], [0.685, 9.296, 23.144], [6.5, 7.295, 20.059], [7.049, 4.046, 22.85], [2.964, 5.677, 15.773], [8.516, 1.988, 20.438], [1.853, 1.437, 13.331], [7.045, 7.544, 22.857], [3.271, 4.046, 24.251], [9.817, 5.794, 24.612], [8.521, 4.044, 24.24], [6.814, 4.378, 19.695], [3.118, 7.894, 19.932], [4.568, 5.797, 24.627], [5.73, 4.648, 16.146], [2.125, 5.797, 24.671], [1.15, 3.957, 19.595], [7.501, 3.01, 17.448], [5.269, 5.884, 21.093], [4.57, 9.299, 24.621], [5.931, 5.794, 23.148], [0.494, 2.185, 18.732], [4.629, 0.582, 13.208], [5.895, 3.201, 17.023], [2.308, 10.196, 15.403], [4.546, 4.293, 10.332], [1.927, 3.046, 15.667], [4.844, 7.031, 16.413], [3.138, 4.631, 20.157], [8.254, 1.77, 13.76], [9.211, 2.648, 12.488], [8.137, 3.446, 10.629], [0.899, 3.396, 13.331], [2.58, 8.21, 17.072], [3.401, 8.024, 13.857], [1.24, 7.241, 14.668], [0.666, 1.306, 16.698], [6.44, 0.416, 18.572], [7.28, 3.002, 14.338], [8.176, 8.596, 14.174], [4.744, 9.602, 16.408], [8.107, 7.918, 19.002], [8.736, 9.845, 20.477], [5.966, 7.384, 14.249], [7.295, 8.621, 16.479]]}, "run_times": ["melt and quench of 2 cells with the learned potential PET-MAD, 64 runs (168 atoms): 2,134 to 11,784 s each on 4 vCPUs (AMD EPYC, Intel Xeon).", "r²SCAN relaxation, 128 runs (168 atoms): 155 to 1,141 s each on 16 vCPUs (AMD EPYC, Intel Xeon).", "HSE06 single point, 4 runs (168 atoms): 984 to 2,833 s each on 16 vCPUs (AMD EPYC, Intel Xeon)."]}